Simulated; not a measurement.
{"formula": "Hf2Fe3Ru", "space_group": "P6_3/mmc", "property": "Bader charges", "method": {"name": "r²SCAN, with Bader's analysis of the density", "program": "our DFT code", "known_error": "In our tests on over 100 crystals, our DFT code's and VASP's mean charges of an element differed by 0.01 e in the median, and by about 0.3 e at most, in perchlorates, where our DFT code's match a calculation with all the electrons."}, "notes": ["A Bader charge is not an oxidation state: in a salt it's usually smaller, and in an alloy it also counts how the atoms share the space.", "Our own script averages the atoms' charges, and gives any maximum of the density on a bond between two like atoms of a non-metal or metalloid to those atoms.", "Electrons between the atoms, as in an electride, count as an atom's unless the density has a maximum there.", "The values leave out spin–orbit coupling.", "The remaining notes are on the crystal's structure and ground state.", "r²SCAN puts the magnetic metals Cr, Fe and Co too low in energy beside many of their compounds, so one that has been made can seem unstable, most of all where that element is among its competing phases.", "r²SCAN can give a metal moments that are too large, or that the real one lacks, and can choose the wrong order."], "values": {"mean_charges_e": {"Hf": 1.41, "Fe": -0.44, "Ru": -1.5}, "mean_basin_volumes_Å3": {"Hf": 14.1, "Fe": 13.9, "Ru": 19.7}}, "structure": {"cell": {"a": 4.979, "c": 8.347}, "sites": [["Hf", "4f", "1/3", "2/3", 0.0625], ["Fe", "6h", 0.8296, 0.6592, 0.25], ["Ru", "2a", 0, 0, 0]], "relaxed_in": "r²SCAN", "starting_structure": "a calculated one from the Alexandria database"}, "ground_state": {"method": "r²SCAN", "program": "our DFT code", "energy_above_hull_meV_per_atom": 110, "magnetic_order": "ferromagnetic"}, "run_times": {"this_property": ["Our DFT code, r²SCAN single point with Bader charges (12 atoms, 600 k-points, spin-polarised): 43 s on 16 vCPUs (Intel Xeon)."]}}